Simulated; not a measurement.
{"formula": "Fe2PdPt4Cu", "space_group": "P4mm", "property": "orbital make-up of the electronic states", "method": {"name": "r²SCAN, with Löwdin's projections of the states", "program": "our DFT code", "known_error": "In our tests on 61 crystals, our DFT code and VASP agreed within 0.05 eV on a centre and 1 point on a share nine times in ten, but another choice of orbitals often changes a share by 10 to 60% of itself, and typically moves a centre by 0.1 eV, or by 0.3 for an early metal's d and 0.7 for a metal's p."}, "notes": ["Our DFT code projects the states on free atoms' orbitals, made orthogonal by Löwdin's method, and our own script averages over energy, so counts and shares are approximate.", "A shell's centre is the mean energy of the middle 80% of its filled states, over all its element's atoms, and its marks are the means around their 10% and 90% points. Its count includes its share of the bonds, so a formally empty shell has one too.", "Energies are from the Fermi level, and states are counted down to −12 eV. A shell may have gaps between its marks, so its centre is a mean and needn't be a level. Weight in a distant band can pull a mark far out, and the centre too.", "Densities of states are of both spins, and are converged to about 5%, except beside narrow peaks and in dips. Those at the Fermi level are averaged over about 0.1 eV, so beside a steep edge they take in its tail.", "The rest of the states lies in shells that aren't named, such as most elements' outer s, or in no orbital, as between the atoms. Most metals' empty p shells aren't projected on, so their neighbours' counts and shares take in part of that weight.", "These states are calculated without spin–orbit coupling, which would split Pt 5d.", "The remaining notes are on the crystal's structure and ground state.", "r²SCAN puts the magnetic metals Cr, Fe and Co too low in energy beside many of their compounds, so one that has been made can seem unstable, most of all where that element is among its competing phases.", "r²SCAN can give a metal moments that are too large, or that the real one lacks, and can choose the wrong order."], "caution": "The crystal's structure or ground state is in some doubt; see the notes after the results.", "structure": {"cell": {"a": 2.742, "c": 15.006}, "sites": [["Fe", "1a", 0, 0, 0], ["Fe", "1a", 0, 0, 0.2481], ["Pd", "1a", 0, 0, 0.5049], ["Pt", "1b", 0.5, 0.5, 0.124], ["Pt", "1b", 0.5, 0.5, 0.3676], ["Pt", "1b", 0.5, 0.5, 0.6396], ["Pt", "1b", 0.5, 0.5, 0.8798], ["Cu", "1a", 0, 0, 0.7576]], "relaxed_in": "r²SCAN", "starting_structure": "a calculated one, made by putting other elements into a structure from the Materials Project or the Crystallography Open Database and relaxing it with the learned potential PET-OMat"}, "values": {"filled_shells": {"Fe 3d": {"electrons_per_atom": 6.5, "centre_eV": -3.4, "lower_mark_eV": -5.7, "upper_mark_eV": -0.7}, "Pd 4d": {"electrons_per_atom": 9.3, "centre_eV": -2.62, "lower_mark_eV": -5.1, "upper_mark_eV": -0.5}, "Pt 5d": {"electrons_per_atom": 9.0, "centre_eV": -3.43, "lower_mark_eV": -5.8, "upper_mark_eV": -0.9}, "Cu 3d": {"electrons_per_atom": 9.7, "centre_eV": -2.39, "lower_mark_eV": -4.3, "upper_mark_eV": -1.0}}, "states_at_the_fermi_level_per_eV_per_atom": 0.72, "mean_states_per_eV_per_atom_in_ranges_from_the_fermi_level": {"−1.5 to 0 eV": 1.24, "−0.3 to 0 eV": 1.06, "0 to 0.3 eV": 0.57, "0 to 1.5 eV": 0.61}, "shares_at_the_fermi_level_percent": {"Pt 5d": 37, "Fe 3d": 27, "Pd 4d": 17, "Cu 3d": 5, "the rest": 14}, "states_at_the_fermi_level_per_eV_per_atom_of_its_element": {"Fe 3d": 0.78, "Pd 4d": 0.99, "Pt 5d": 0.53, "Cu 3d": 0.29}}, "ground_state": {"method": "r²SCAN", "program": "our DFT code", "energy_above_hull_meV_per_atom": 49, "magnetic_order": "ferromagnetic", "kind_of_order_is_decided_in_this_method": false}, "notes_on_the_results": {"notes": ["Within 1.5 eV of the Fermi level the density of states, per eV and atom and averaged over about 0.1 eV, is highest (1.51) at −1.40 eV. Within 1.5 eV of the Fermi level it is lowest (0.46) at +0.65 eV.", "The remaining notes are on the crystal's structure and ground state.", "The magnetic order is undecided, since the lowest states are too close to rank with confidence."]}, "run_times": {"this_property": ["Our DFT code, r²SCAN single point with density of states, 2 runs (8 atoms, 2,880-point k-mesh for the density of states, spin-polarised): 69 s (507 k-points) and 1.8 min (1,444 k-points) on 16 vCPUs (AMD EPYC)."]}}